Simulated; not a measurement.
{"formula": "V6Al2C", "space_group": "Immm", "property": "magnetic moments under pressure", "method": {"name": "r²SCAN, from cells of slightly less and more volume with the shape and atoms relaxed, at 0 K", "program": "dft", "known_error": "In our tests of r²SCAN on three strongly magnetic metals, the net moment's fall with pressure was within 12% of the measured one in two of them, but three times too small in YFe₂, and in 29 crystals whose d ln m/d ln V was 1 or more, another meta-GGA found no magnetic order in half, and typically differed by a factor of two in the rest."}, "caution": "The crystal's structure or ground state is in some doubt; see the notes after the results.", "structure": {"cell": {"a": 5.649, "b": 5.964, "c": 6.934}, "sites": [["V", "4i", 0, 0, 0.284], ["V", "8n", 0.2589, 0.2432, 0], ["Al", "4j", 0.5, 0, 0.2668], ["C", "2a", 0, 0, 0]], "relaxed_in": "r²SCAN", "starting_structure": "a calculated one from the Alexandria database"}, "values": {"log_moment_slope_with_log_volume": 13.2, "hydrostatic_bulk_modulus_GPa": 163}, "ground_state": {"method": "r²SCAN", "program": "dft", "energy_above_hull_meV_per_atom": 89, "magnetic_order": "antiferromagnetic", "kind_of_order_is_decided_in_this_method": false}, "notes_on_the_results": {"notes": ["With 2% less and more volume (steps of 0.02 in ln V), and the shape and atoms relaxed, in the same magnetic order, the pressure changes by +3.32 and −3.19 GPa, which is a bulk modulus of 163 GPa. Each 1% of volume changes a by 0.28%, b by 0.39% and c by 0.33%.", "The integral of the spin density's size, which is 0.34 μB per atom, changes by −32.16% when squeezed and by +20.60% when stretched, so d ln m/d ln V is 13.19.", "The remaining notes are on the crystal's structure and ground state.", "The magnetic order is undecided, since the lowest states are too close to rank with confidence. DFT often gives a metal weak moments that the real one lacks, so this one's may not be real."]}, "run_times": {"this_property": ["r²SCAN relaxation in a fixed cell, 10 runs (9 atoms, 9×9×9 k-mesh, spin-polarised): from 20 s (1 step) to 51 s (4 steps) on 16 vCPUs (AMD EPYC), summing to 6.4 min."]}}